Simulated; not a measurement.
{"material": "amorphous Sb₅Se₈₇Te₈", "nominal_atomic_percent": {"Sb": 5.0, "Se": 87.0, "Te": 8.0}, "how_its_cells_were_made": "A learned potential (a NEP) cooled 6 melts of about 100 atoms (starting temperature 1200 K) at 0.7 K/ps, under 0.3 GPa, and another, PET-MAD, annealed them. VASP, in r²SCAN+rVV10 without spin, then relaxed each glass's atoms and volume at 0 K. The melts were cooled under a load, which was chosen to bring six trial glasses near their measured densities. So fast a quench leaves more disorder than a real glass has, and the composition may really crystallise or unmix.", "cell": "Number 3 of 5. One cell's values scatter about the glass's.", "atoms_in_the_cell": {"Sb": 6, "Se": 88, "Te": 8}, "structure": {"method": "A learned potential's quench, last relaxed in r²SCAN+rVV10 by our DFT code.", "cubic_cell_side_angstrom": 14.744, "positions_angstrom": {"Sb": [[13.58, 14.52, 8.02], [9.81, 10.3, 1.16], [12.16, 13.27, 2.09], [1.33, 0.42, 3.07], [0.75, 8.19, 8.26], [5.71, 3.69, 3.86]], "Se": [[11.0, 0.93, 2.11], [10.64, 11.99, 7.57], [8.51, 13.78, 2.41], [4.13, 2.78, 11.8], [13.21, 10.52, 3.19], [1.04, 8.26, 5.01], [10.21, 14.17, 11.0], [8.19, 2.85, 3.72], [2.82, 10.94, 14.51], [2.83, 11.21, 8.74], [5.05, 8.21, 7.49], [6.0, 14.62, 8.91], [8.81, 4.58, 11.11], [5.05, 5.05, 0.24], [9.95, 2.95, 9.8], [11.54, 10.63, 11.04], [9.53, 6.67, 10.38], [13.79, 0.92, 10.43], [13.54, 5.82, 6.29], [14.23, 3.92, 12.43], [2.12, 2.65, 1.49], [1.58, 4.97, 12.23], [10.12, 12.37, 3.47], [5.67, 11.66, 2.48], [3.54, 10.81, 5.45], [0.94, 4.08, 2.92], [11.65, 8.96, 2.53], [11.32, 11.98, 14.68], [12.99, 7.69, 7.61], [6.29, 0.18, 13.38], [2.55, 11.16, 12.13], [5.97, 4.64, 9.5], [4.85, 7.88, 12.52], [4.42, 13.43, 1.59], [13.98, 6.81, 4.15], [2.9, 1.0, 12.41], [5.62, 5.69, 12.79], [10.99, 3.76, 14.66], [11.98, 5.26, 2.85], [5.45, 12.83, 10.37], [9.86, 8.4, 14.03], [2.27, 3.64, 8.8], [8.43, 1.18, 5.31], [0.61, 10.76, 7.9], [0.41, 10.34, 11.65], [7.25, 4.85, 1.12], [8.83, 12.66, 12.0], [6.62, 1.23, 0.81], [3.82, 9.18, 9.31], [0.73, 12.83, 4.59], [12.72, 5.38, 11.31], [10.57, 10.06, 8.84], [0.5, 5.05, 9.06], [8.16, 9.58, 12.91], [2.04, 5.45, 14.49], [10.04, 9.42, 5.51], [6.33, 5.95, 5.07], [13.17, 1.71, 1.54], [11.55, 2.22, 13.05], [11.11, 0.51, 7.46], [0.46, 13.82, 10.98], [2.16, 7.83, 14.61], [3.9, 0.0, 3.5], [6.94, 7.44, 3.37], [10.08, 7.13, 5.18], [0.04, 1.8, 6.82], [7.48, 11.65, 10.3], [1.22, 14.2, 0.62], [0.87, 11.86, 0.65], [0.58, 8.12, 10.96], [5.05, 2.76, 6.24], [3.94, 5.38, 8.67], [4.15, 10.06, 3.24], [9.22, 6.76, 3.02], [12.28, 12.74, 10.76], [6.42, 1.79, 11.8], [5.62, 11.56, 6.25], [13.29, 13.43, 5.17], [13.06, 7.24, 14.19], [6.09, 9.22, 13.99], [7.2, 14.13, 4.37], [11.39, 2.65, 6.44], [13.34, 0.87, 14.12], [2.55, 14.61, 10.32], [2.16, 4.46, 4.93], [8.06, 2.92, 0.03], [13.26, 2.28, 5.1], [8.78, 6.84, 8.14]], "Te": [[12.42, 10.92, 5.8], [7.13, 3.01, 7.65], [13.21, 4.93, 0.69], [3.15, 6.78, 4.82], [12.31, 3.99, 9.21], [14.69, 8.37, 1.03], [4.91, 14.03, 6.65], [7.46, 9.0, 7.83]]}}, "density": {"method": "The volume that VASP's r²SCAN+rVV10 gave after the learned potential's quench.", "known_error": "It was about 4% under the measured density in 32 chalcogenide glasses and films.", "g_per_cm3": 4.51}, "thermal_conductivity": {"method": "Calculated by the harmonic theory of Allen and Feldman, in r²SCAN+rVV10 without spin, by our plane-wave PAW DFT code. That relaxed the cell's atoms again at its volume, to 0.003 eV/Å, and found its force constants by perturbation theory, at 300 eV and Γ. They were interpolated to 4×4×4 wavevectors. The long-ranged forces of the Born charges are left out in this cell, where the filled and empty levels at that k-point, which may be a defect's, lie within 0.5 eV, and the levels there are smeared by 0.05 eV. A mode's diffusivity sums its couplings to the others by the heat flux, and we gave that sum's delta function a Gaussian's standard deviation of 0.32 meV, which is four spacings of the lower half of the modes. The modes have Bose–Einstein statistics, and the structure is frozen at every temperature. Anharmonicity, the long free paths of sound waves, any electrons' heat and a film's interfaces are left out.", "known_error": "It usually reads low, and it failed its check on changes. For about 35 chalcogenide glasses and films at room temperature, it gave a median of about 0.75 of the measured value, and 0.6 to 1.15 for eight in ten. Most bulk selenides read about 0.7, as did Ge₂Sb₂Te₅, the best-measured film, while one laboratory's films and two Te-rich glasses mostly read high. It followed the changes among bulk Ge–Ga–Se glasses, but among like tellurides it did worse than assuming none. Other temperatures are unchecked, and many such glasses soften or crystallise below 600 K.", "cautions": ["Some of these results are doubtful; see the notes after them."], "at_300_k_w_per_m_k": 0.132, "along_x_y_and_z_at_300_k_w_per_m_k": [0.131, 0.138, 0.129], "by_temperature_w_per_m_k": {"100 K": 0.125, "150 K": 0.129, "200 K": 0.131, "250 K": 0.132, "300 K": 0.132, "400 K": 0.133, "500 K": 0.133, "600 K": 0.133}, "notes_on_the_results": {"cautions": ["In this cell, some interpolated modes away from Γ are imaginary, and are left out."]}}, "notes_on_the_results": {"remarks": ["One melt gave no relaxation. The relaxation stalled."]}, "run_times": ["r²SCAN+rVV10 relaxation, perturbation theory and Allen–Feldman sums in our DFT code (102 atoms): 2,936 s on 16 vCPUs (AMD EPYC)."]}